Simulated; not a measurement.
{"formula": "Ca3GeO", "space_group": "Pm-3m", "property": "point defect", "of": {"defect": "F on O's site"}, "method": {"name": "DD-RSH-CAM supercell at one k-point, with the atoms held where r²SCAN left them after a search in PBEsol, and corrected for its size", "program": "VASP 6.6.1, with our DFT code for the band gap and the permittivities, and pydefect 0.10.1 for the correction", "known_error": "Seventeen donors' levels were 0.19 eV from measured ones on average, but the six deeper than 0.1 eV were 0.4 off and the worst 1.7."}, "notes": ["Those differ slightly, which adds to the error of any difference between the runs, and can by itself fail a check.", "A DX centre isn't ruled out, since the search has missed that deep state of charge −1 in other such donors. Only the nearest neighbours are listed, so longer bonds may be left out.", "The remaining notes are on the crystal's structure and ground state.", "A measured crystal that otherwise matches it is reported with a distortion to a lower symmetry, which the calculated one lacks."], "caution": "Some of these results are doubtful; see the notes after them.", "values": {"host_band_gap_eV": 0.34, "stable_charges": [1, 0], "transition_levels": [{"charges": "+1/0", "above_valence_band_eV": 0.34, "below_conduction_band_eV": 0.0, "kind": "shallow donor"}]}, "structure": {"cell": {"a": 4.705}, "sites": [["Ca", "3c", 0, 0.5, 0.5], ["Ge", "1a", 0, 0, 0], ["O", "1b", 0.5, 0.5, 0.5]], "relaxed_in": "r²SCAN", "starting_structure": "a calculated one from the Materials Project"}, "ground_state": {"method": "r²SCAN", "program": "our DFT code", "energy_above_hull_meV_per_atom": 0, "magnetic_order": "none"}, "notes_on_the_results": {"notes": ["Charges from +1 to −1 were calculated, in a supercell of 50 atoms whose images lie 10.5 Å apart. There, at one mean-value k-point, away from Γ, VASP relaxed seven defect structures with PBEsol, and then, with r²SCAN, the best at each charge that the defect held. A relaxation stops, often at its first step in the second functional, once it is predicted to gain under 4 meV more in the first or 8 meV in the second, and that gain is counted. One that runs out of steps may have up to 50 meV left. The size correction (after Kumagai and Oba) uses a static permittivity of 31, from our DFT code's perturbation theory with r²SCAN. That functional gives this crystal a direct gap of only 0.24 eV, so the permittivity is a rough one, from a coarse k-mesh that avoids the points of high symmetry.", "VASP then ran DD-RSH-CAM on two of the defect's structures and on the perfect cell, with the atoms held. Those are the states that were stable in r²SCAN or might become so, and the hybrid hasn't tested any other charge. The valence-band top is the perfect cell's highest level, moved by r²SCAN's step from its k-point to the true top, and the gap of 0.3 eV is DD-RSH-CAM's by our DFT code. DD-RSH-CAM's share of exact exchange falls from 100% at short range to 6% at long range, which is the inverse of the crystal's electronic permittivity, and is half way between at 0.4 Å.", "As the Fermi level rises through the gap, the defect's charge goes from +1 to 0. (+1/0) is shallow: no deeper state of its electron was found, and a hydrogen-like model with a calculated band mass of 0.17 free-electron masses binds it by under 0.01 eV. No negative state was found to be stable in the gap.", "Counting from the valence-band top, the study from r²SCAN's energies, in HSE06's gap of 0.5 eV, has (+1/0) shallow, under 0.01 eV from the conduction-band bottom by a hydrogen-like model.", "At a charge of +1, it has 6 Ca at 2.42 Å, where O had 6 Ca at 2.35 Å.", "In DD-RSH-CAM some of the charge is in a band at a charge of 0, so that state is left out.", "These further numbers aren't settled. A state at a charge of 0 isn't counted, since some of the charge is in a band. If it is counted, then by DD-RSH-CAM's own states, at +1 and 0, (+1/0) lies 0.51 eV inside the conduction band. The energy of so spread an electron depends on the cell. At its one k-point, the perfect crystal's lowest empty level lies 0.72 eV above the conduction-band bottom, and the electron gains up to 0.12 eV by exchange with itself.", "A shallow level's depth isn't the hybrid's own, since the model takes its mass and permittivity from the study in r²SCAN. In our tests on nine oxides of Zn, Cd or main-group metals, DD-RSH-CAM's gap was always wider than the measured one, by 0.7 eV on average. So this gap may be too wide, and levels may lie nearer one edge or both than is given.", "Another form of this crystal is 2 meV per atom lower, so this one may be unstable to a distortion that this supercell can't hold.", "The remaining notes are on the crystal's structure and ground state.", "In r²SCAN, a gap as narrow as this crystal's is often half the real one, or less."]}, "run_times": {"this_property": ["Our DFT code, r²SCAN DFPT permittivity and Born charges with their ground state (5 atoms, 500 k-points, 22×22×22 k-mesh for the density and further k-points of its own for the field's response): 45 s on 4 vCPUs (AMD EPYC).", "Our DFT code, RPA@r²SCAN dielectric matrix at one q-point with its ground state (5 atoms, 4 k-points, 935 empty bands, 150 eV screening cutoff): 5 s on 16 vCPUs (AMD EPYC).", "Our DFT code, DD-RSH-CAM single point (5 atoms, 128 k-points): 15 s on 16 vCPUs (AMD EPYC).", "Our DFT code, DD-RSH-CAM's screened stand-in single point with band energies, 4 runs (5 atoms, 128 k-points, bands at 2 k-points): 12 to 25 s each on 16 vCPUs (AMD EPYC), summing to 74 s.", "Our DFT code, r²SCAN single point (5 atoms, 5×5×5 k-mesh): 4 s on 4 vCPUs (AMD EPYC).", "Our DFT code, HSE06 single point (5 atoms, 128 k-points): 9 s on 16 vCPUs (AMD EPYC).", "Our DFT code, HSE06 single point with band energies (5 atoms, 128 k-points, bands at 2 k-points): 20 s on 16 vCPUs (AMD EPYC).", "Our DFT code, r²SCAN single point with band energies (5 atoms, 256 k-points, bands at 4 k-points): 6 s on 4 vCPUs (AMD EPYC).", "Our DFT code, r²SCAN DFPT permittivity and Born charges with their ground state (5 atoms, 5×5×5 k-mesh): 36 s on 4 vCPUs (AMD EPYC).", "Our DFT code, r²SCAN DFPT Γ-point phonons with their ground state (5 atoms, 5×5×5 k-mesh): 2.2 min on 4 vCPUs (AMD EPYC).", "pydefect, finite-size charge corrections, 7 runs: 2 s each on 4 vCPUs (AMD EPYC), summing to 14 s.", "Its runs, timed or not, include those on the perfect crystal, and the semilocal search for the defect's structures."]}}